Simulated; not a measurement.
{"formula": "Ca4N2HBr", "space_group": "R-3m", "property": "refractive index and optical absorption", "method": {"name": "r²SCAN by independent particles, moved to HSE06's gap, without excitons, local fields, phonons or spin–orbit coupling", "program": "dft", "known_error": "In our tests on 54 crystals with direct gaps over 1.2 eV, it missed the refractive index measured below the gap by 3% on average, while Abbe numbers were about a quarter too high, and absorption near the edge was often only half the measured."}, "notes": ["The onsets share the error of HSE06's gap. In our tests on 150 semiconductors to which it gave 1 to 4 eV, HSE06 missed the measured gap by 0.3 eV on average, and was up to about 1 eV too narrow in ionic ones.", "Coordinates of k are in the reciprocal axes of the conventional cell.", "The remaining notes are on the crystal's structure and ground state.", "The gap in r²SCAN is typically 20 to 30% too narrow, by our tests."], "structure": {"cell": {"a": 3.636, "c": 38.028}, "sites": [["Ca", "6c", 0, 0, 0.1079], ["Ca", "6c", 0, 0, 0.3768], ["N", "6c", 0, 0, 0.2576], ["H", "3a", 0, 0, 0], ["Br", "3b", 0, 0, 0.5]], "relaxed_in": "r²SCAN", "starting_structure": "a calculated one, made by putting other elements into a structure from the Materials Project or the Crystallography Open Database and relaxing it with the learned potential PET-OMat"}, "values": {"refractive_index_at_long_wavelengths": 2.13, "electronic_permittivity": 4.53, "refractive_index_at_589_nm": 2.24, "refractive_index_at_589_nm_by_polarisation": {"across c": 2.21, "along c": 2.29}, "birefringence_at_long_wavelengths": 0.053, "birefringence_at_589_nm": 0.072, "abbe_number": 13, "onset_of_direct_absorption_at_1_per_μm_eV": 3.41, "onset_above_band_gap_eV": 0.16, "onset_of_direct_absorption_at_10_per_μm_eV": 3.67, "direct_absorption_at_589_nm_per_μm": 0, "efficiency_of_an_ideal_solar_cell_0.5_μm_thick_by_direct_absorption_percent": 1.7}, "ground_state": {"method": "r²SCAN", "program": "dft", "energy_above_hull_meV_per_atom": 7, "magnetic_order": "none"}, "notes_on_the_results": {"notes": ["Every transition is moved up by 0.64 eV, which makes the least direct gap 3.25 eV, as in HSE06. That is also its band gap.", "The transition across r²SCAN's least direct gap, at the zone-boundary point k = (0.5, 0, 0.5), is weak: its Kane energy 2|p|²/m is 0.02 eV, as a mean over polarisations (0.03 across c and 0.00 along c). That is summed over the 2 transitions within about 0.03 eV of the lowest. The first transition at that point whose mean Kane energy is 1 eV or more lies 0.65 eV higher.", "The polarisations' onsets lie close together: their spread, from where one reaches 1 per μm to where all do, is 0.01 eV.", "Up to 10 eV, the mean ε₂, smoothed by 0.1 eV, has peaks of 5.8 at 4.5 eV, 5.3 at 6.2 eV and 6.2 at 9.3 eV."]}, "run_times": {"this_property": ["HSE06 single point with band energies (8 atoms, 100 k-points, bands at 3 k-points): 16 s on 16 vCPUs (Intel Xeon).", "r²SCAN single point with independent-particle optics (8 atoms, 128 k-points, 79 bands, k·p interpolation between the k-points): 34 s on 4 vCPUs (Intel Xeon).", "r²SCAN single point with independent-particle optics (8 atoms, 128 k-points, 1 k-point for the optics, 35 empty bands): 8 s on 4 vCPUs (Intel Xeon).", "Together these used 7.1 vCPU-minutes."]}}